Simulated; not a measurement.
{"formula": "MgGaAlTe3Se", "space_group": "P1", "property": "Seebeck coefficient against doping and temperature", "of": {"carriers": "holes"}, "method": {"name": "Boltzmann equation at a constant relaxation time, on r²SCAN's bands with spin–orbit coupling and without rVV10", "program": "The DFT code and BoltzTraP2 26.3.1", "known_error": "In our only tests with gaps over 1 eV in r²SCAN, on three oxides and TiCoSb, whose gaps reach 2.2 eV, it fell short of all 14 measured coefficients, typically by a third."}, "notes": ["BoltzTraP2 interpolated the bands from 622 k-points that symmetry leaves distinct, and misses further points near the edges by about 1 meV.", "Each mass is that of one parabolic band with as many holes and the same conductivity or Seebeck coefficient.", "The values without an axis are for grains of all orientations side by side. In so low a symmetry the axes are the conductivity's principal ones, which are found anew at each doping and temperature.", "While one sign of carrier conducts, the coefficient depends on how the relaxation time changes with energy, and not on its length. The second set of values has scattering in proportion to the density of states, which in doped crystals missed measurements by more, nearly always falling short, and sometimes had the wrong sign.", "Doping only moves the Fermi level in the static crystal's bands, which is crude at 10²¹ per cm³. Phonon drag and polarons are left out, and whether the crystal can be so doped or so heated isn't calculated.", "The remaining notes are on the crystal's structure and ground state.", "The gap in r²SCAN+rVV10 is typically 20 to 30% too narrow, by our tests.", "With spin–orbit coupling a gap in r²SCAN+rVV10 is usually too narrow, so it needn't be nearer the real one than the gap without."], "caution": "Some of these results are doubtful; see the notes after them.", "values": {"net_doping_per_cm3": [1e+18, 1e+19, 1e+20, 1e+21], "seebeck_coefficient_microvolt_per_K": {"300 K": [495, 303, 152, 73], "600 K": [647, 450, 266, 121], "900 K": [720, 522, 328, 152]}, "seebeck_coefficient_with_scattering_by_density_of_states_microvolt_per_K": {"300 K": [401, 210, 59, 13], "600 K": [527, 330, 150, 39], "900 K": [608, 410, 220, 72]}, "seebeck_coefficient_by_axis_microvolt_per_K": {"best conducting": {"300 K": [491, 300, 154, 72], "600 K": [649, 452, 268, 121], "900 K": [720, 522, 328, 151]}, "second": {"300 K": [493, 300, 142, 73], "600 K": [636, 439, 256, 119], "900 K": [712, 514, 321, 149]}, "third": {"300 K": [539, 347, 192, 75], "600 K": [685, 487, 297, 127], "900 K": [742, 544, 348, 162]}}, "conductivity_over_relaxation_time_1e18_per_ohm_m_s": {"300 K": [0.037, 0.36, 3.0, 22], "600 K": [0.026, 0.26, 2.5, 20], "900 K": [0.021, 0.2, 2.0, 17]}, "conductivity_over_relaxation_time_by_axis_1e18_per_ohm_m_s": {"best conducting": {"300 K": [0.059, 0.57, 4.7, 36], "600 K": [0.042, 0.41, 3.9, 31], "900 K": [0.033, 0.33, 3.2, 27]}, "second": {"300 K": [0.044, 0.43, 3.4, 22], "600 K": [0.03, 0.29, 2.7, 20], "900 K": [0.022, 0.22, 2.1, 17]}, "third": {"300 K": [0.0074, 0.074, 0.76, 8.3], "600 K": [0.0076, 0.076, 0.77, 7.2], "900 K": [0.0069, 0.069, 0.68, 6.1]}}, "undoped_seebeck_coefficient_microvolt_per_K": {"900 K": -447}, "undoped_seebeck_coefficient_with_scattering_by_density_of_states_microvolt_per_K": {"900 K": -891}, "undoped_seebeck_coefficient_by_axis_microvolt_per_K": {"best conducting": {"900 K": -230}, "second": {"900 K": -421}, "third": {"900 K": -814}}, "undoped_conductivity_over_relaxation_time_1e18_per_ohm_m_s": {"900 K": 0.0001}, "undoped_conductivity_over_relaxation_time_by_axis_1e18_per_ohm_m_s": {"best conducting": {"900 K": 0.00012}, "second": {"900 K": 0.00011}, "third": {"900 K": 8e-05}}, "undoped_carriers_of_each_sign_per_cm3": {"900 K": 1400000000000000.0}, "fermi_level_below_the_valence_band_top_eV": {"300 K": [-0.08, -0.02, 0.06, 0.2], "600 K": [-0.24, -0.12, 0.0, 0.17], "900 K": [-0.44, -0.26, -0.08, 0.14]}, "conductivity_mass_in_electron_masses": {"300 K": [0.76, 0.79, 0.95, 1.3], "600 K": [1.1, 1.1, 1.1, 1.4], "900 K": [1.4, 1.4, 1.4, 1.7]}, "seebeck_mass_in_electron_masses": {"300 K": [1.0, 1.0, 1.3, 2.5], "600 K": [1.6, 1.7, 1.8, 2.3], "900 K": [1.9, 1.9, 2.0, 2.1]}, "highest_power_factor_over_relaxation_time_1e10_W_per_m_K2_s": {"300 K": 12, "600 K": 29, "900 K": 39}, "doping_at_that_power_factor_per_cm3": {"300 K": 9e+20, "600 K": 8e+20, "900 K": 8e+20}, "seebeck_coefficient_at_that_power_factor_microvolt_per_K": {"300 K": 77, "600 K": 137, "900 K": 168}, "with_a_coefficient_of_at_least_100_microvolt_per_K": {"highest_power_factor_over_relaxation_time_1e10_W_per_m_K2_s": {"300 K": 10}, "doping_at_that_power_factor_per_cm3": {"300 K": 4e+20}, "seebeck_coefficient_at_that_power_factor_microvolt_per_K": {"300 K": 101}}, "gap_of_these_bands_eV": 1.75}, "structure": {"cell": {"a": 6.045, "b": 6.12, "c": 7.111, "alpha": 115.19, "beta": 113.92, "gamma": 90.94}, "sites": [["Mg", "1a", 0, 0, 0], ["Ga", "1a", 0.4735, 0.4727, 0.9912], ["Al", "1a", 0.2389, 0.712, 0.4775], ["Te", "1a", 0.0914, 0.5681, 0.7147], ["Te", "1a", 0.5966, 0.1132, 0.7126], ["Te", "1a", 0.8517, 0.858, 0.2654], ["Se", "1a", 0.377, 0.3757, 0.2534]], "relaxed_in": "r²SCAN+rVV10", "starting_structure": "a calculated one from the Open Quantum Materials Database"}, "ground_state": {"method": "r²SCAN+rVV10", "program": "dft", "energy_above_hull_meV_per_atom": 27, "magnetic_order": "none"}, "notes_on_the_results": {"notes": ["The bands have a gap of 1.75 eV, against a gap of 1.95 eV without spin–orbit coupling.", "Within 0.3 eV of their top, the valence bands have maxima at Γ (one valley), at Γ (one valley, 0.12 eV lower), at a point near k = (0.46, 0.44, −0.47) (2 valleys, in one spin–orbit branch, 0.19 eV lower) and at the zone-boundary point k = (0.5, −0.5, 0) (one valley, in one spin–orbit branch, 0.25 eV lower). Here k is in the reciprocal axes of the conventional cell. Valleys with a barrier of under 15 meV between them count as one. Where the coupling parts the spins, a valley that is named for a point may lie beside it.", "The undoped values hang on the gap, and the coefficient above all on the assumption that electrons and holes have the same relaxation time. At 900 K they hold only for a perfect crystal, since a real one's defects can outnumber so few carriers. At 900 K the coefficient can be tens of μV/K off, since the sums count no state over 18 kT from the Fermi level. At 300 and 600 K the gap is too wide for the sums to give them.", "The highest power factor is sought among the dopings of 10¹⁷ to 10²¹ per cm³ that give the coefficient the carriers' own sign, and leave the Fermi level within 0.5 eV of the gap. At 300 K its coefficient is under 100 μV/K in size, so the carriers' own conduction of heat would leave a poor thermoelectric."]}, "run_times": {"this_property": ["r²SCAN single point, 2 runs (7 atoms): 14 s (48 k-points) and 49 s (180 k-points) on 4 vCPUs (AMD EPYC).", "r²SCAN single point with band energies (7 atoms, 48 k-points, bands at 197 k-points): 13 s on 16 vCPUs (AMD EPYC).", "r²SCAN single point with band energies, 2 runs (7 atoms, 48 k-points): 16 s (bands at 15 k-points) and 30 s (bands at 82 k-points) on 4 vCPUs (AMD EPYC).", "r²SCAN+SOC single point with band energies, 3 runs (7 atoms, 48 k-points): from 31 s (bands at 92 k-points) to 89 s (bands at 298 k-points) on 16 vCPUs (Intel Xeon), summing to 3.1 min.", "BoltzTraP2, band interpolation and Boltzmann transport (7 atoms, 16 bands, 622 irreducible k-points): 11 s on 4 vCPUs (Intel Xeon).", "BoltzTraP2, band interpolation and search for valleys (7 atoms, 16 bands, 622 irreducible k-points): 7 s on 4 vCPUs (Intel Xeon).", "Together these used 61 vCPU-minutes."]}}